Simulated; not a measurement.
{"formula": "PrScO3", "space_group": "Pnma", "property": "relaxed structure and formation energy", "method": {"name": "r²SCAN", "program": "our DFT code", "known_error": "On compounds of trivalent lanthanides with 4f in the core in our tests, it missed measured volumes by 1.5% and five formation enthalpies by 0.1 eV per atom on average. Its competing phases and elements may have used any of our builds. Put on one zero, their energies agreed within 0.13 meV per atom in nine of ten, but about one magnetic run in fifty ended in another state."}, "notes": ["A learned potential took the relaxation's first steps, and DFT finished it. No distortion of lower symmetry was looked for, except any that an order of spins or orbitals brings, so the crystal may be unstable against one.", "The hull is built from a list of measured and predicted phases of these elements, in the same method. Most of those were relaxed by a learned potential and then loosely by DFT, which in a few left the potential's cell as it was.", "A label such as O1 counts that element's sites, in the structure's order.", "The formation energy is relative to double hcp Pr, hcp Sc (ferromagnetic in r²SCAN, unlike the real metal; the moments lower that metal by about 40 meV per Sc atom) and O₂ molecules.", "Pr is calculated as trivalent, with its 4f electrons held in the core, so their moment and levels are left out. Its PAW file is pslibrary's, regenerated with an added f projector that was set by agreement with VASP.", "Holding 4f in the core leaves false steps in formation energy from one lanthanide to the next. In our tests against measurement, and relative to La₂O₃, the sesquioxides in plain r²SCAN are bound too weakly by 0.4 eV for each Pr, 0.25 for Nd and 0.1 for Sm, and too strongly by up to 0.1 for Tb to Er and 0.2 for Tm. Gd's and Lu's, with 4f in the valence, are 0.15 and 0.2 too weak on that scale. The steps are smaller in alloys. The energy above the hull mostly cancels these steps. A frozen 4f shell overstates the lanthanides' contraction. In our r²SCAN tests against measured cells, insulators' volumes were typically 2% too large with Pr or Nd and 1 to 2% too small with Dy to Tm, against 0.5% too large with Y, La or Lu. Pr's filled 4f level can really lie above the anions' bands, and narrow the gap greatly. Pr₂O₃'s measured optical gap is 3.9 eV (quoted by Boust et al., arXiv:2110.00400), while in our test HSE06 gave 5.3 with Pr's 4f shell frozen.", "The gap in r²SCAN is usually too narrow, unless a real 4f level lies inside it."], "values": {"formation_energy_eV_per_atom": -3.765, "energy_above_hull_meV_per_atom": 0, "band_gap_eV": 4.88, "gap_is_direct": true, "least_direct_gap_eV": 4.88, "density_g_per_cm3": 5.91, "volume_Å3_per_atom": 13.15, "magnetic_order_without_4f_moments": "none", "dimensions_of_bonding": 3, "is_polar": false, "nearest_neighbours_Å": {"Sc–O": 2.09, "Pr–O": 2.37}, "neighbours": {"Pr": "8 O at 2.37 to 2.87 Å [1 more O at 3.35 Å]", "Sc": "6 O (2 at 2.09 and 4 at 2.11 Å) [ScO₆ octahedron]", "O1": "2 Sc at 2.11 Å (146° apart) and 2 Pr at 2.37 and 2.47 Å", "O2": "2 Sc at 2.09 and 2.11 Å (148° apart) and 3 Pr (1 at 2.41, 1 at 2.65 and 1 at 2.87 Å)"}, "shortest_distances_of_other_pairs_Å": {"Pr–Sc": 3.28, "Pr–Pr": 3.93}, "lowest_mixture_of_other_formulas": [{"formula": "Pr3ScO6", "space_group": "R-3", "share_of_atoms": 0.667, "formation_energy_eV_per_atom": -3.629, "structure_is_by_analogy": true}, {"formula": "Sc2O3", "space_group": "Ia-3", "share_of_atoms": 0.333, "formation_energy_eV_per_atom": -3.857, "structure_is_from": "the Materials Project"}], "energy_above_that_mixture_meV_per_atom": -60}, "measured": ["Measured at 298 K: a = 5.780 Å, b = 8.025 Å and c = 5.608 Å (Gesing et al., Zeitschrift für Kristallographie - New Crystal Structures 224, 365, 2009; COD 8103032). The relaxed volume is 1.1% larger. In the measured cell, the relaxed fractional coordinates put every atom within 0.03 Å of its measured place.", "The measured optical gap is 5.76 eV, extrapolated as a direct edge, at an unstated temperature, by spectroscopic ellipsometry, on a film, taken here to be of the form with space group Pnma (Christen et al., Applied Physics Letters, 2006). The calculation holds the 4f electrons of Pr in the core, and so leaves out their levels, which may set a measured gap.", "The measured melting point is 2470 K, by differential thermal analysis (Uecker et al., arXiv:1304.1631, 2013).", "Measured: band gap 4.74 eV.", "Measured: density 5.965 g/cm³ (perovskite, from unit-cell volume).", "Measured: volume 13.01 Å³/atom (298 K, diffraction)."], "structure": {"cell": {"a": 5.812, "b": 8.054, "c": 5.618}, "sites": [["Pr", "4c", 0.0536, 0.25, 0.4855], ["Sc", "4a", 0, 0, 0], ["O", "4c", 0.4638, 0.25, 0.603], ["O", "8d", 0.2023, 0.5548, 0.7017]], "relaxed_in": "r²SCAN", "before_relaxation": {"source": "a measured one from the Crystallography Open Database", "space_group": "Pnma", "cell": {"a": 5.78, "b": 8.025, "c": 5.608}, "sites": [["Pr", "4c", 0.0507, 0.25, 0.4879], ["Sc", "4a", 0, 0, 0], ["O", "4c", 0.4605, 0.25, 0.6052], ["O", "8d", 0.1992, 0.5555, 0.6977]]}}, "notes_on_the_results": {"notes": ["Through its 8 O, Pr shares faces with 2 Sc, edges with 4 Pr and 4 Sc, and corners with 6 Pr and 2 Sc. Through its 6 O, Sc shares faces with 2 Pr, edges with 4 Pr, and corners with 2 Pr and 6 Sc (Sc–O–Sc 146 to 148°).", "Learned potentials relaxed some other structures of this formula and put them higher, and DFT didn't calculate them. The nearest are in space groups P6_3cm and P6_3/mmc, and are estimated to lie about 80 and 95 meV per atom higher.", "The relaxed crystal is itself among the listed phases, one from the Materials Project, and the Materials Project or the COD lists a sample in its space group.", "No moments survive from a start with parallel spins.", "The band gap is direct, at Γ."]}, "run_times": {"relaxation_and_ground_state": ["Our DFT code, r²SCAN single point, 2 runs (20 atoms): 20 s (36 k-points, spin-polarised) and 26 s (150 k-points) on 4 vCPUs (Intel Xeon).", "Our DFT code, r²SCAN relaxation (20 atoms, 36 k-points, 6 steps): 22 s on 4 vCPUs (Intel Xeon).", "Our DFT code, r²SCAN single point with band energies (20 atoms, 36 k-points, bands at 72 k-points): 9 s on 16 vCPUs (AMD EPYC).", "Our DFT code, r²SCAN single point with band energies, 2 runs (20 atoms, 36 k-points): 15 s (bands at 10 k-points) and 16 s (bands at 14 k-points) on 4 vCPUs (Intel Xeon).", "Together these used 9.0 vCPU-minutes."]}}